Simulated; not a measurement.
{"formula": "NaPu3Br8", "space_group": "R-3m", "property": "relaxed structure and formation energy", "method": {"name": "r²SCAN+rVV10", "program": "dft", "known_error": "On compounds of Pa to Cm in our tests, with or without rVV10, it missed over 50 measured formation enthalpies by 0.07 to 0.08 eV per atom and 147 volumes by 2.2% on average."}, "notes": ["A learned potential took the relaxation's first steps, and DFT finished it. No distortion of lower symmetry was looked for, except any that an order of spins or orbitals brings, so the crystal may be unstable against one.", "The values with spin–orbit coupling rest on a further run, with no atom moved and the spins started along c. All the others leave it out. With Pa to Cm we haven't tested the coupling's effect on the formation energy against measurement, and it can differ much between functionals and between programs.", "The hull is built from a list of measured and predicted phases of these elements, in the same method. Most of those were relaxed by a learned potential and then loosely by DFT, which in a few left the potential's cell as it was.", "In our tests the cohesive energies of Th to Cm missed by up to 1 eV per atom.", "The density takes Pu's mass number as 244.", "The states at the Fermi level are averaged over about 0.1 eV.", "A label such as Br1 counts that element's sites, in the structure's order.", "The formation energy is relative to bcc Na, distorted δ-Pu (not its usual form, antiferromagnetic in r²SCAN+rVV10, unlike the real metal) and solid Br₂.", "Our list of phases has no other structure of this formula, so none was compared.", "A partly filled 5f shell has several states in r²SCAN, and a calculation can end in one that is up to 0.1 eV per atom above the lowest, with another gap and another ranking of the magnetic orders. In our tests, r²SCAN's volumes for metals with moments on plutonium ran from 6% too small to 10% too large. In our tests, r²SCAN put plutonium's dihalides, Pu₂Cl₅ and Pu₂Br₅ 50 to 150 meV per atom below mixtures of the metal and the trihalide. That is doubtful, since a study of the phase diagram of Pu and PuCl₃ found no lower chloride (Los Alamos report LADC-5728).", "The moments on plutonium are the spins alone, without the orbital moment, which opposes the spin and is usually as large or larger. The real moments on plutonium, and their order, may be quite different, and in many such metals they vanish. With five 5f electrons plutonium's real moment is about 1 μB at most, and with six it is zero, so a larger spin here doesn't mean a larger real moment.", "Plutonium has no stable isotope, so this crystal is radioactive.", "Without a U, r²SCAN+rVV10 can turn an insulating oxide or halide with moments into a metal.", "r²SCAN+rVV10 can give a metal moments that are too large, or that the real one lacks, and can choose the wrong order."], "caution": "Some of these results are doubtful; see the notes after them.", "structure": {"cell": {"a": 8.727, "c": 18.275}, "sites": [["Na", "3a", 0, 0, 0], ["Pu", "9e", 0.5, 0, 0], ["Br", "6c", 0, 0, 0.2456], ["Br", "18h", 0.1672, 0.8328, 0.5824]], "relaxed_in": "r²SCAN+rVV10", "before_relaxation": {"source": "a calculated one from the Alexandria database", "space_group": "R-3m", "cell": {"a": 8.701, "c": 20.361}, "sites": [["Na", "3a", 0, 0, 0], ["Pu", "9e", 0.5, 0, 0], ["Br", "6c", 0, 0, 0.2534], ["Br", "18h", 0.1641, 0.8359, 0.5889]]}}, "values": {"formation_energy_eV_per_atom": -1.859, "energy_above_hull_meV_per_atom": 30, "cohesive_energy_eV_per_atom": 3.87, "band_gap_eV": 0.0, "states_at_fermi_level_per_eV_per_atom": 0.6, "unenhanced_sommerfeld_coefficient_mJ_per_K2_per_mol_of_atoms": 1.41, "density_g_per_cm3": 5.76, "volume_Å3_per_atom": 33.48, "magnetic_order": "ferromagnetic", "kind_of_order_is_decided_in_this_method": false, "net_moment_μB_per_formula_unit": 17.0, "formation_energy_with_spin_orbit_eV_per_atom": -1.794, "band_gap_with_spin_orbit_eV": 0.0, "states_at_fermi_level_with_spin_orbit_per_eV_per_atom": 0.82, "dimensions_of_bonding": 2, "is_polar": false, "nearest_neighbours_Å": {"Na–Br": 2.95, "Pu–Br": 2.96}, "neighbours": {"Na": "6 Br at 2.95 Å [NaBr₆ octahedron, angles 85 to 95°]", "Pu": "6 Br (4 at 2.96 and 2 at 2.99 Å) [PuBr₆ octahedron, angles 84 to 96°]", "Br1": "3 Pu at 2.99 Å", "Br2": "1 Na at 2.95 Å and 2 Pu at 2.96 Å"}, "lowest_mixture_of_other_formulas": [{"formula": "Pu3Br7", "space_group": "P6_3mc", "share_of_atoms": 0.833, "formation_energy_eV_per_atom": -1.907, "structure_is_from": "Alexandria"}, {"formula": "NaBr", "space_group": "Fm-3m", "share_of_atoms": 0.167, "formation_energy_eV_per_atom": -1.8, "structure_is_from": "the Materials Project"}], "energy_above_that_mixture_meV_per_atom": 30}, "notes_on_the_results": {"notes": ["Through its 6 Br, Na shares edges with 6 Pu. Through its 6 Br, Pu shares edges with 2 Na and 4 Pu.", "The strongest bonds, judged by their lengths, form layers, and the shortest contact between those is Br–Br at 3.87 Å.", "The magnetic order is undecided, since the lowest states are too close to rank with confidence.", "Its Fermi level lies about 0.1 eV below a gap of about 0.3 eV, with 1 hole between them for every 12 atoms. DFT can miss strong correlation in the 5f bands of plutonium, so the real states at the Fermi level may be quite different.", "Spin–orbit coupling's change in the states at the Fermi level is so large that it may come from a sharp peak in the density of states, and is then unreliable."]}, "run_times": {"relaxation_and_ground_state": ["The learned potential PET-OMat, first guess at the structure, which DFT may not use (12 atoms): 9 s on 4 vCPUs (AMD EPYC).", "r²SCAN+rVV10 single point, 2 runs (12 atoms, spin-polarised): 72 s (4×4×4 k-mesh, light settings) and 2.1 min (3×3×3 k-mesh) on 4 vCPUs (Intel Xeon).", "r²SCAN+rVV10 single point, 11 runs (spin-polarised, light settings): from 19 s (12 atoms, 80 k-points) to 7.7 min (24 atoms, 40 k-points) on 16 vCPUs, summing to 20 min.", "r²SCAN+rVV10 relaxation, 5 runs (spin-polarised): from 2.0 min (12 atoms, 7×7×7 k-mesh, 2 steps) to 5.5 min (12 atoms, 108 k-points, 13 steps) on 16 vCPUs (Intel Xeon), summing to 15 min.", "r²SCAN+rVV10 single point with band energies, 2 runs (12 atoms, 400 k-points, spin-polarised): 2.1 min (bands at 91 k-points) and 2.3 min (bands at 3 k-points) on 16 vCPUs (Intel Xeon).", "r²SCAN+rVV10 single point with density of states (12 atoms, 4×4×4 k-mesh, 8×8×8 k-mesh for the density of states, spin-polarised): 50 s on 16 vCPUs (Intel Xeon).", "r²SCAN+rVV10+SOC single point with density of states (12 atoms, 4×4×4 k-mesh, 8×8×8 k-mesh for the density of states): 13 min on 16 vCPUs (Intel Xeon).", "Together these used 15 vCPU-hours."]}}